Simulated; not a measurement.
{"formula": "Mn2Au8Al", "space_group": "C2/m", "property": "relaxed structure and formation energy", "method": {"name": "r²SCAN", "program": "our DFT code", "known_error": "On magnetic metals in our tests, it missed measured formation enthalpies by 0.08 eV per atom and volumes by 2% on average. Its competing phases and elements may have used any of our builds. Put on one zero, their energies agreed within 0.13 meV per atom in nine of ten, but about one magnetic run in fifty ended in another state."}, "notes": ["A learned potential took the relaxation's first steps, and DFT finished it. No distortion of lower symmetry was looked for, except any that an order of spins or orbitals brings, so the crystal may be unstable against one.", "The values with spin–orbit coupling rest on a further run, with no atom moved and the spins started along c. All the others leave it out. In our tests on six compounds, our DFT code and VASP differed by 0.01 eV per atom on average in the coupling's effect on the formation energy.", "The hull is built from a list of measured and predicted phases of these elements, in the same method. Most of those were relaxed by a learned potential and then loosely by DFT, which in a few left the potential's cell as it was.", "In our tests the cohesive energies of 22 transition metals missed by 0.4 eV per atom on average, and a compound carries its elements' errors in proportion.", "The states at the Fermi level are averaged over about 0.1 eV.", "A label such as Au1 counts that element's sites, in the structure's order.", "The formation energy is relative to antiferromagnetic δ-Mn (lower in r²SCAN than its usual form), fcc Au and fcc Al.", "Our list of phases has no other structure of this formula, so none was compared.", "r²SCAN can give a metal moments that are too large, or that the real one lacks, and can choose the wrong order."], "caution": "Some of these results are doubtful; see the notes after them.", "values": {"formation_energy_eV_per_atom": -0.226, "energy_above_hull_meV_per_atom": 34, "cohesive_energy_eV_per_atom": 3.63, "band_gap_eV": 0.0, "states_at_fermi_level_per_eV_per_atom": 0.27, "unenhanced_sommerfeld_coefficient_mJ_per_K2_per_mol_of_atoms": 0.63, "density_g_per_cm3": 15.34, "volume_Å3_per_atom": 16.86, "magnetic_order": "antiferromagnetic", "kind_of_order_is_decided_in_this_method": true, "net_moment_μB_per_formula_unit": 0.0, "formation_energy_with_spin_orbit_eV_per_atom": -0.24, "band_gap_with_spin_orbit_eV": 0.0, "states_at_fermi_level_with_spin_orbit_per_eV_per_atom": 0.28, "dimensions_of_bonding": 3, "is_polar": false, "nearest_neighbours_Å": {"Au–Al": 2.76, "Mn–Au": 2.78}, "neighbours": {"Mn": "10 Au at 2.78 to 2.88 Å and 2 Mn at 3.05 Å [cuboctahedron]", "Au1": "1 Al at 2.78 Å, 3 Mn (2 at 2.81 and 1 at 2.83 Å) and 8 Au at 2.83 to 3.12 Å [cuboctahedron]", "Au2": "1 Al at 2.76 Å, 3 Mn (1 at 2.83 and 2 at 2.88 Å) and 8 Au at 2.84 to 3.00 Å [cuboctahedron]", "Au3": "3 Mn (1 at 2.78 and 2 at 2.83 Å), 7 Au at 2.83 to 2.90 Å and 2 Al at 2.98 Å [cuboctahedron]", "Au4": "1 Mn at 2.83 Å, 2 Al at 2.85 Å and 9 Au at 2.86 to 3.07 Å [cuboctahedron]", "Al": "12 Au at 2.76 to 2.98 Å [cuboctahedron]"}, "lowest_mixture_of_other_formulas": [{"formula": "MnAu4Al", "space_group": "C2/m", "share_of_atoms": 0.545, "formation_energy_eV_per_atom": -0.311, "structure_is_by_analogy": true}, {"formula": "MnAu4", "space_group": "I4/m", "share_of_atoms": 0.455, "formation_energy_eV_per_atom": -0.199, "structure_is_from": "the Materials Project"}], "energy_above_that_mixture_meV_per_atom": 34}, "structure": {"cell": {"a": 14.484, "b": 4.169, "c": 6.403, "beta": 106.43}, "sites": [["Mn", "4i", 0.2791, 0, 0.3562], ["Au", "4i", 0.0976, 0, 0.4417], ["Au", "4i", 0.1752, 0, 0.9087], ["Au", "4i", 0.3539, 0, 0.8068], ["Au", "4i", 0.4593, 0, 0.2656], ["Al", "2a", 0, 0, 0]], "relaxed_in": "r²SCAN", "before_relaxation": {"source": "a calculated one from the Alexandria database", "space_group": "C2/m", "cell": {"a": 14.341, "b": 4.279, "c": 6.54, "beta": 108.85}, "sites": [["Mn", "4i", 0.2811, 0, 0.3542], ["Au", "4i", 0.099, 0, 0.4418], ["Au", "4i", 0.1739, 0, 0.9111], ["Au", "4i", 0.3499, 0, 0.7994], ["Au", "4i", 0.4605, 0, 0.2639], ["Al", "2a", 0, 0, 0]]}}, "notes_on_the_results": {"notes": ["Against the structure on which the magnetic orders were first compared, the lowest one's relaxation strains the crystal by up to 1.4% and shifts atoms by up to 0.12 Å."]}, "run_times": {"relaxation_and_ground_state": ["The learned potential PET-OMat, first guess at the structure, which DFT may not use (11 atoms): 9 s on 4 vCPUs (AMD EPYC).", "Our DFT code, r²SCAN single point (11 atoms, 60 k-points, spin-polarised): 17 s on 4 vCPUs (AMD EPYC).", "Our DFT code, r²SCAN single point, 20 runs (spin-polarised): from 12 s (11 atoms, 200 k-points, light settings) to 96 s (44 atoms, 72 k-points, light settings) on 16 vCPUs, summing to 9.4 min.", "Our DFT code, r²SCAN relaxation, 6 runs (spin-polarised): from 34 s (11 atoms, 225 k-points, 7 steps) to 82 s (22 atoms, 288 k-points, 5 steps) on 16 vCPUs (AMD EPYC), summing to 5.3 min.", "Our DFT code, r²SCAN single point with band energies (22 atoms, 288 k-points, bands at 180 k-points, spin-polarised): 1.7 min on 16 vCPUs (AMD EPYC).", "Our DFT code, r²SCAN single point with density of states (22 atoms, 60 k-points, 480-point k-mesh for the density of states, spin-polarised): 61 s on 16 vCPUs (AMD EPYC).", "Our DFT code, r²SCAN+SOC single point with density of states (22 atoms, 60 k-points, 480-point k-mesh for the density of states): 3.3 min on 16 vCPUs (AMD EPYC).", "Together these used 5.6 vCPU-hours."]}}